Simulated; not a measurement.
{"formula": "C5H11CoNO7S", "space_group": "P2_1", "property": "magnetic ground state among collinear orders", "method": {"name": "r²SCAN+rVV10", "program": "dft", "known_error": "On insulators without a U in our tests, it told rightly whether a magnet has a net moment or is an antiferromagnet in 124 of 135, missed measured ordered moments by 0.4 μB on average, and gave an order to 9 of 22 that really have none. Its competing phases and elements may have used one too. Put on one zero, their energies agreed within 0.13 meV per atom in nine of ten, but about one magnetic run in fifty ended in another state."}, "notes": ["The moments are spins alone, and a site's is that within a sphere whose radius is about 0.4 of its atom's shortest bond.", "A label such as O4 counts that element's sites, in the structure's order.", "Without a U, the gap in r²SCAN+rVV10 of a compound with moments on an open d shell can be several times too narrow."], "caution": "Some of these results are doubtful; see the notes after them.", "structure": {"cell": {"a": 5.178, "b": 9.645, "c": 9.56, "beta": 103.63}, "sites": [["N", "2a", 0.1662, -0.0008, 0.229], ["H", "2a", 0.0626, 0.7061, 0.1552], ["H", "2a", 0.0244, 0.9828, 0.0056], ["H", "2a", 0.2186, 0.3472, 0.2452], ["H", "2a", 0.2618, 0.1122, 0.7122], ["H", "2a", 0.3245, 0.9509, 0.2028], ["H", "2a", 0.2688, 0.6459, 0.284], ["H", "2a", 0.3852, 0.2442, 0.1383], ["H", "2a", 0.3854, 0.9349, 0.6026], ["H", "2a", 0.4704, 0.1157, 0.3604], ["H", "2a", 0.4576, 0.34, 0.4874], ["H", "2a", 0.5362, 0.5329, 0.1696], ["Co", "2a", 0.019, 0.8684, 0.3714], ["C", "2a", 0.0419, 0.5232, 0.9019], ["C", "2a", 0.1097, 0.1571, 0.4239], ["C", "2a", 0.2273, 0.2458, 0.1963], ["C", "2a", 0.2601, 0.1284, 0.3065], ["C", "2a", 0.3107, 0.4598, 0.8983], ["O", "2a", 0.0473, 0.5685, 0.5487], ["O", "2a", 0.1652, 0.2718, 0.4897], ["O", "2a", 0.0883, 0.6856, 0.258], ["O", "2a", 0.3246, 0.3864, 0.7903], ["O", "2a", 0.3643, 0.8677, 0.5228], ["O", "2a", 0.4285, 0.0615, 0.7279], ["O", "2a", 0.5036, 0.4865, 1.0003], ["S", "2a", 0.0944, 0.7118, 0.9231]], "relaxed_in": "r²SCAN+rVV10", "starting_structure": "a measured one from the Crystallography Open Database"}, "values": {"magnetic_order": "ferromagnetic", "kind_of_order_is_decided_in_this_method": false, "net_moment_μB_per_formula_unit": 3.0, "magnetisation_T": 0.15, "site_moments_μB": {"Co": 2.56, "O4": 0.03}, "list_of_orders": [{"order": "spins opposed in all of the Co–Co pairs at 5.18 Å, all at 5.44 Å and all at 8.55 Å", "energy_meV_per_magnetic_atom": -0.6}, {"order": "spins opposed in all of the Co–Co pairs at 5.18 Å, all at 5.44 Å and none at 8.55 Å", "energy_meV_per_magnetic_atom": -0.6}, {"order": "spins opposed in all of the Co–Co pairs at 5.18 Å, half at 5.44 Å and half at 8.55 Å", "energy_meV_per_magnetic_atom": -0.5}, {"order": "spins opposed in all of the Co–Co pairs at 5.18 Å, none at 5.44 Å and all at 8.55 Å", "energy_meV_per_magnetic_atom": -0.4}, {"order": "parallel spins", "energy_meV_per_magnetic_atom": 0}]}, "ground_state": {"method": "r²SCAN+rVV10", "program": "dft", "energy_above_hull_meV_per_atom": 138}, "notes_on_the_results": {"notes": ["By their coarse meshes of k-points, the list's energies can be several meV off.", "The lowest orders that were compared lie within 1 meV per magnetic atom of each other, so in this method the crystal would order only below about 10 K, if at all, unless other pairs of spins couple more strongly.", "The crystal's relaxation moved far from the starting structure.", "Its volume ends 6% smaller than in the measured structure from which it began. The calculation leaves out thermal and zero-point expansion.", "The magnetic order is undecided, since the lowest states are too close to rank with confidence. One of them has opposed spins and no net moment, and the values are for another.", "No state is clearly lower than this one, of those found from 11 collinear starts. The list's distances and energies, per Co, are from rougher runs with fewer k-points, on the structure relaxed from parallel spins. With the full k-points, and relaxed only where that promised a gain, the best other state lies 0.6 meV per Co lower. That is so slight that parallel spins are shown by convention. The list leaves out further states, from −0.4 up."]}}